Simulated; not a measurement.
{"formula": "V6IrSb", "space_group": "Pm-3", "property": "relaxed structure and formation energy", "method": {"name": "r²SCAN", "program": "dft", "known_error": "On alloys and other crystals with few anions or none in our tests, it missed measured formation enthalpies by 0.05 eV per atom and volumes by 1.5% on average. Its competing phases and elements may have used any of our builds. Put on one zero, their energies agreed within 0.13 meV per atom in nine of ten, but about one magnetic run in fifty ended in another state."}, "notes": ["A learned potential took the relaxation's first steps, and DFT finished it. No distortion of lower symmetry was looked for, except any that an order of spins or orbitals brings, so the crystal may be unstable against one.", "The values with spin–orbit coupling rest on a further run, with no atom moved. All the others leave it out.", "The hull is built from a list of measured and predicted phases of these elements, in the same method. Most of those were relaxed by a learned potential and then loosely by DFT, which in a few left the potential's cell as it was.", "In our tests the cohesive energies of 22 transition metals missed by 0.4 eV per atom on average, and a compound carries its elements' errors in proportion.", "The states at the Fermi level are averaged over about 0.1 eV.", "The formation energy is relative to bcc V, fcc Ir and rhombohedral Sb.", "Our list of phases has no other structure of this formula, so none was compared."], "values": {"formation_energy_eV_per_atom": -0.337, "energy_above_hull_meV_per_atom": 83, "cohesive_energy_eV_per_atom": 5.05, "band_gap_eV": 0.0, "states_at_fermi_level_per_eV_per_atom": 1.03, "unenhanced_sommerfeld_coefficient_mJ_per_K2_per_mol_of_atoms": 2.43, "density_g_per_cm3": 9.08, "volume_Å3_per_atom": 14.16, "magnetic_order": "none", "formation_energy_with_spin_orbit_eV_per_atom": -0.343, "band_gap_with_spin_orbit_eV": 0.0, "states_at_fermi_level_with_spin_orbit_per_eV_per_atom": 0.98, "dimensions_of_bonding": 3, "is_polar": false, "nearest_neighbours_Å": {"V–V": 2.33, "V–Ir": 2.68, "V–Sb": 2.73}, "neighbours": {"V": "10 V (1 at 2.33, 1 at 2.51 and 8 at 2.96 Å), 2 Ir at 2.68 Å and 2 Sb at 2.73 Å", "Ir": "12 V at 2.68 Å [distorted icosahedron]", "Sb": "12 V at 2.73 Å [icosahedron]"}, "lowest_mixture_of_other_formulas": [{"formula": "V3Ir", "space_group": "Pm-3n", "share_of_atoms": 0.5, "formation_energy_eV_per_atom": -0.563, "structure_is_from": "the Materials Project"}, {"formula": "V3Sb", "space_group": "Pm-3n", "share_of_atoms": 0.5, "formation_energy_eV_per_atom": -0.278, "structure_is_from": "the Materials Project"}], "energy_above_that_mixture_meV_per_atom": 83}, "structure": {"cell": {"a": 4.839}, "sites": [["V", "6f", 0.2403, 0, 0.5], ["Ir", "1a", 0, 0, 0], ["Sb", "1b", 0.5, 0.5, 0.5]], "relaxed_in": "r²SCAN", "before_relaxation": {"source": "a calculated one from the Open Quantum Materials Database", "space_group": "Pm-3", "cell": {"a": 4.843}, "sites": [["V", "6f", 0.2385, 0, 0.5], ["Ir", "1a", 0, 0, 0], ["Sb", "1b", 0.5, 0.5, 0.5]]}}, "notes_on_the_results": {"notes": ["No lower state came from starting with parallel or opposed spins."]}, "run_times": {"relaxation_and_ground_state": ["The learned potential PET-OMat, first guess at the structure, which DFT may not use (8 atoms): 8 s on 4 vCPUs (AMD EPYC).", "r²SCAN single point, 9 runs (8 atoms): from 5 s (250 k-points, light settings) to 29 s (250 k-points, spin-polarised, light settings) on 4 vCPUs, summing to 1.8 min.", "r²SCAN single point, 3 runs (16 atoms, spin-polarised, light settings): from 8 s (5×5×5 k-mesh) to 25 s (216 k-points) on 16 vCPUs (AMD EPYC), summing to 44 s.", "r²SCAN relaxation (8 atoms, 432 k-points, 5 steps): 31 s on 4 vCPUs (Intel Xeon).", "r²SCAN single point with band energies (8 atoms, 432 k-points, bands at 121 k-points): 27 s on 4 vCPUs (Intel Xeon).", "r²SCAN single point with density of states (8 atoms, 250 k-points, 2,000-point k-mesh for the density of states): 24 s on 4 vCPUs (Intel Xeon).", "r²SCAN+SOC single point with density of states (8 atoms, 250 k-points, 2,000-point k-mesh for the density of states): 14 s on 16 vCPUs (AMD EPYC).", "Together these used 29 vCPU-minutes."]}}